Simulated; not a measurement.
{"formula": "Fe2AlGe", "space_group": "Pm-3m", "property": "magnetic ground state among collinear orders", "method": {"name": "r²SCAN", "program": "dft", "known_error": "On metals of V to Ni other than oxides and halides in our tests, it told rightly whether a magnet has a net moment or is an antiferromagnet in 82 of 96, made strong magnets' net moments 14% too large on average, and gave moments to 13 of 22 that have no magnetic order. Its competing phases and elements may have used any of our builds. Put on one zero, their energies agreed within 0.13 meV per atom in nine of ten, but about one magnetic run in fifty ended in another state."}, "notes": ["The moments are spins alone, and a site's is that within a sphere whose radius is about 0.4 of its atom's shortest bond.", "Moments that are too large can reverse the polarisation's sign, as they do in iron.", "r²SCAN puts the magnetic metals Cr, Fe and Co too low in energy beside many of their compounds, so one that has been made can seem unstable, most of all where that element is among its competing phases.", "In our tests r²SCAN made most magnetic metals' net moments too large, a few by over half. A weak moment can be several times too large, and even a large one may not be real."], "caution": "Some of these results are doubtful; see the notes after them.", "structure": {"cell": {"a": 5.768}, "sites": [["Fe", "8g", 0.256, 0.256, 0.256], ["Al", "1a", 0, 0, 0], ["Al", "3d", 0.5, 0, 0], ["Ge", "1b", 0.5, 0.5, 0.5], ["Ge", "3c", 0, 0.5, 0.5]], "relaxed_in": "r²SCAN", "starting_structure": "a calculated one from the Open Quantum Materials Database"}, "values": {"magnetic_order": "ferrimagnetic", "kind_of_order_is_decided_in_this_method": false, "net_moment_μB_per_formula_unit": 0.84, "magnetisation_T": 0.21, "site_moments_μB": {"Fe": {"from": -1.33, "to": 2.4}}, "spin_polarisation_at_fermi_level_percent": -65, "list_of_orders": [{"order": "spins opposed in 2/3 of the Fe–Fe pairs at 2.81 Å and 2/3 at 2.95 Å", "energy_meV_per_magnetic_atom": -172}, {"order": "spins opposed in all of the Fe–Fe pairs at 2.81 Å and all at 2.95 Å", "energy_meV_per_magnetic_atom": -167}, {"order": "the ground state's order (spins opposed in 3/4 of the Fe–Fe pairs at 2.81 Å and 3/4 at 2.95 Å)", "energy_meV_per_magnetic_atom": -164}, {"order": "spins opposed in all of the Fe–Fe pairs at 2.81 Å and 2/3 at 2.95 Å", "energy_meV_per_magnetic_atom": -152}, {"order": "parallel spins", "energy_meV_per_magnetic_atom": 0}]}, "ground_state": {"method": "r²SCAN", "program": "dft", "energy_above_hull_meV_per_atom": 195}, "notes_on_the_results": {"notes": ["By their coarse meshes of k-points, the list's energies can be several meV off.", "The polarisation is averaged over about 0.1 eV, and is negative since it favours the minority spin.", "The magnetic order is undecided, since the lowest states are too close to rank with confidence. One of them has opposed spins and no net moment, and the values are for another. Spins are opposed in 3/4 of the Fe–Fe pairs at 2.81 Å and in 3/4 at 2.95 Å.", "This is the lowest state found from 47 collinear starts. The list's distances and energies, per Fe, are from rougher runs with fewer k-points, on one structure close to the final one. With the two compared states relaxed and with the full k-points, this state lies 36 meV per Fe below parallel spins. The order that is lowest in the list ends 1.9 meV per Fe above this one. The list leaves out further states, from −144 up.", "In its magnetic order, a distortion strains the crystal by up to 0.2% and shifts atoms by up to 0.08 Å, which is averaged out in the structure that is given."]}}